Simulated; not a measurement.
{"formula": "BiInSeS2", "space_group": "P2_1/m", "property": "relaxed structure and formation energy", "method": {"name": "r²SCAN+rVV10", "program": "dft", "known_error": "On layered crystals in our tests, it missed measured formation enthalpies by 0.08 eV per atom and volumes by 1.9% on average. Its competing phases and elements may have used any of our builds. Put on one zero, their energies agreed within 0.13 meV per atom in nine of ten, but about one magnetic run in fifty ended in another state."}, "notes": ["The values with spin–orbit coupling rest on a further run, with no atom moved. All the others leave it out. In our tests on four compounds of Pb, formation energies lay 0.12 eV per atom below measured enthalpies on average without the coupling, and 0.03 below with it.", "The hull is built from a list of measured and predicted phases of these elements, in the same method. Most of those were relaxed by a learned potential and then loosely by DFT, which in a few left the potential's cell as it was.", "Without spin–orbit coupling, which lowers free atoms of Tl, Pb, Bi and Po, the cohesive energy is too high.", "A label such as S1 counts that element's sites, in the structure's order.", "Our list of phases has no other structure of this formula, so none was compared.", "With spin–orbit coupling a gap in r²SCAN+rVV10 is usually too narrow, so it needn't be nearer the real one than the gap without."], "caution": "Some of these results are doubtful; see the notes after them.", "structure": {"cell": {"a": 6.403, "b": 5.333, "c": 7.867, "beta": 83.37}, "sites": [["Bi", "2e", 0.2504, 0.25, 0.0869], ["In", "2e", 0.1221, 0.25, 0.6382], ["Se", "2e", 0.4806, 0.25, 0.7508], ["S", "2e", 0.8935, 0.25, 0.933], ["S", "2e", 0.9365, 0.25, 0.3801]], "relaxed_in": "r²SCAN+rVV10", "before_relaxation": {"source": "a calculated one from the Alexandria database", "space_group": "P2_1/m", "cell": {"a": 6.746, "b": 5.343, "c": 8.205, "beta": 90.27}, "sites": [["Bi", "2e", 0.2495, 0.25, 0.0929], ["In", "2e", 0.107, 0.25, 0.6509], ["Se", "2e", 0.4541, 0.25, 0.7893], ["S", "2e", 0.8998, 0.25, 0.9199], ["S", "2e", 0.9658, 0.25, 0.3698]]}}, "values": {"formation_energy_eV_per_atom": -0.501, "energy_above_hull_meV_per_atom": 110, "cohesive_energy_eV_per_atom": 3.31, "band_gap_eV": 1.54, "gap_is_direct": false, "least_direct_gap_eV": 1.79, "density_g_per_cm3": 5.81, "volume_Å3_per_atom": 26.68, "magnetic_order": "none", "formation_energy_with_spin_orbit_eV_per_atom": -0.442, "band_gap_with_spin_orbit_eV": 1.42, "least_direct_gap_with_spin_orbit_eV": 1.54, "dimensions_of_bonding": 2, "is_polar": false, "nearest_neighbours_Å": {"In–S": 2.47, "In–Se": 2.55, "Bi–S": 2.71}, "neighbours": {"Bi": "4 S (1 at 2.71, 2 at 2.83 and 1 at 2.88 Å) and 3 Se (1 at 2.87 and 2 at 3.49 Å)", "In": "4 S (1 at 2.47, 1 at 2.60 and 2 at 2.70 Å) and 1 Se at 2.55 Å", "Se": "1 In at 2.55 Å and 3 Bi (1 at 2.87 and 2 at 3.49 Å)", "S1": "1 In at 2.60 Å and 3 Bi (1 at 2.71 and 2 at 2.83 Å)", "S2": "3 In (1 at 2.47 and 2 at 2.70 Å) and 1 Bi at 2.88 Å"}, "shortest_distances_of_other_pairs_Å": {"Bi–In": 3.72, "In–In": 3.88}, "lowest_mixture_of_other_formulas": [{"formula": "Bi2Se3", "space_group": "R-3m", "share_of_atoms": 0.333, "formation_energy_eV_per_atom": -0.439, "structure_is_from": "the Materials Project"}, {"formula": "In2S3", "space_group": "I4_1/amd", "share_of_atoms": 0.333, "formation_energy_eV_per_atom": -0.772, "structure_is_from": "the Materials Project"}, {"formula": "BiInS3", "space_group": "Pnma", "share_of_atoms": 0.333, "formation_energy_eV_per_atom": -0.623, "structure_is_by_analogy": true}], "energy_above_that_mixture_meV_per_atom": 110}, "notes_on_the_results": {"notes": ["DFT reaches this structure both by itself and after a learned potential has taken the relaxation's first steps. No distortion of lower symmetry was looked for, except any that an order of spins or orbitals brings, so the crystal may be unstable against one.", "Through its 3 Se and 4 S, Bi shares edges with 6 Bi and 3 In, and corners with 3 In. Through its 1 Se and 4 S, In shares edges with 3 Bi and 2 In, and corners with 3 Bi and 2 In (In–S–In 162°).", "The strongest bonds, judged by their lengths, form layers, and the shortest contact between those is Se–S at 3.15 Å.", "The formation energy is relative to rhombohedral Bi, fcc In, trigonal Se and orthorhombic S₈.", "No moments survive from a start with parallel spins.", "The band gap is indirect, from a point near k = (0, 0.4, 0) to a point near k = (0.25, 0, −0.07). The least direct gap lies at a point near k = (0.28, 0, −0.11). Here k is in the reciprocal axes of the conventional cell.", "Spin–orbit coupling narrows the gap in r²SCAN+rVV10 little, if at all. In our tests on such compounds of Pb, Bi or Po, that gap was typically 20 to 30% narrower than HSE06's, which may itself be too wide."]}, "run_times": {"relaxation_and_ground_state": ["The learned potential PET-MAD, first guess at the structure, which DFT may not use (10 atoms): 21 s on 4 vCPUs (AMD EPYC).", "r²SCAN+rVV10 single point, 3 runs (10 atoms): from 8 s (24 k-points) to 21 s (36 k-points, spin-polarised) on 4 vCPUs (AMD EPYC), summing to 40 s.", "r²SCAN+rVV10 relaxation, 3 runs (10 atoms): from 6 s (36 k-points, 2 steps) to 14 s (36 k-points, 11 steps) on 16 vCPUs (AMD EPYC), summing to 29 s.", "r²SCAN+rVV10 relaxation, 2 runs (10 atoms, 24 k-points): 15 s (5 steps) and 18 s (9 steps) on 4 vCPUs (AMD EPYC).", "r²SCAN+rVV10 single point with band energies, 2 runs (10 atoms, 36 k-points): 6 s (bands at 97 k-points) and 10 s (bands at 65 k-points) on 16 vCPUs (AMD EPYC).", "r²SCAN+rVV10 single point with band energies, 3 runs (10 atoms, 36 k-points, bands at 15 k-points): 12 to 14 s each on 4 vCPUs (AMD EPYC), summing to 39 s.", "r²SCAN+rVV10+SOC single point with band energies, 2 runs (10 atoms, 24 k-points): 10 s (bands at 16 k-points) and 12 s (with a search for the band edges over many further k-points) on 16 vCPUs (AMD EPYC).", "Together these used 27 vCPU-minutes."]}}